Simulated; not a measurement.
{"formula": "Ba3GeS5", "space_group": "Pnma", "property": "electronic permittivity and Born charges", "method": {"name": "HSE06 perturbation theory, with the ions held, on the structure from r²SCAN+rVV10", "program": "dft", "known_error": "In our tests of HSE06 on 19 crystals without moments, the electronic permittivity was typically 2% from the measured one, and at worst 35% too low."}, "notes": ["Those differ slightly, which adds to the error of any difference between the runs, and can by itself fail a check.", "The indices and the reflectance, at normal incidence, hold well below the gap and above the vibrations, and the polarisability is by Clausius and Mossotti's relation. A single permittivity is a mean over directions, and the single index and the reflectance follow from the mean electronic permittivity. The principal indices are listed lowest first, and the birefringence is their spread.", "Tensors have x along a and y in the plane of a and b, and a Born tensor is that of the atom at its site's listed position, with a row for each direction of the field. An element's sites are numbered in the structure's order.", "The structure's stability wasn't tested in HSE06.", "The remaining notes are on the crystal's structure and ground state.", "The gap in r²SCAN+rVV10 is typically 20 to 30% too narrow, by our tests."], "caution": "Some of these results are doubtful; see the notes after them.", "structure": {"cell": {"a": 12.001, "b": 9.564, "c": 8.599}, "sites": [["Ba", "4c", 0.0203, 0.25, 0.1128], ["Ba", "8d", 0.182, 0.0179, 0.5761], ["Ge", "4c", 0.4008, 0.25, 0.8054], ["S", "4c", 0.2188, 0.25, 0.8493], ["S", "4c", 0.2657, 0.25, 0.3182], ["S", "4c", 0.4988, 0.25, 0.0201], ["S", "8d", 0.0557, 0.5593, 0.1801]], "relaxed_in": "r²SCAN+rVV10", "starting_structure": "a measured one from the Crystallography Open Database"}, "values": {"electronic_permittivity": 4.81, "refractive_index": 2.19, "principal_refractive_indices": [2.173, 2.2, 2.204], "birefringence": 0.031, "reflectance_below_the_gap": 0.14, "electronic_polarisability_Å3_per_formula_unit": 32.9, "electronic_permittivity_tensor": [[4.86, 0, 0], [0, 4.84, 0], [0, 0, 4.72]], "born_charges_e": [{"site": "Ba1", "mean": 2.87, "tensor": [[2.88, 0, -0.12], [0, 2.76, 0], [0.21, 0, 2.96]]}, {"site": "Ba2", "mean": 2.63, "tensor": [[2.46, 0.14, 0.31], [0.07, 2.93, 0], [0.2, 0.02, 2.5]]}, {"site": "Ge", "mean": 2.72, "tensor": [[2.74, 0, 0.1], [0, 2.92, 0], [0.1, 0, 2.5]]}, {"site": "S1", "mean": -2.07, "tensor": [[-2.56, 0, 0.15], [0, -1.78, 0], [0.13, 0, -1.86]]}, {"site": "S2", "mean": -2.63, "tensor": [[-2.69, 0, 0.05], [0, -2.63, 0], [0.28, 0, -2.56]]}, {"site": "S3", "mean": -1.95, "tensor": [[-1.71, 0, -0.25], [0, -1.85, 0], [-0.23, 0, -2.28]]}, {"site": "S4", "mean": -2.1, "tensor": [[-1.79, -0.17, -0.04], [-0.21, -2.64, -0.43], [-0.06, -0.43, -1.88]]}]}, "ground_state": {"method": "r²SCAN+rVV10", "program": "dft", "energy_above_hull_meV_per_atom": 0, "magnetic_order": "none"}, "notes_on_the_results": {"notes": ["The field's k-mesh was a little too coarse. So HSE06's response is corrected by two thirds of the change that r²SCAN shows from that mesh to a converged one, since HSE06's electronic permittivity changed by about that share in our tests. Uncorrected, the mean electronic permittivity is 4.71."]}, "run_times": {"this_property": ["HSE06 single point (36 atoms, 4 k-points): 33 s on 16 vCPUs (AMD EPYC).", "HSE06 DFPT permittivity and Born charges with their ground state (36 atoms, 4 k-points): 37 min on 32 vCPUs (Intel Xeon).", "r²SCAN DFPT permittivity and Born charges with their ground state (36 atoms, 4 k-points): 3.4 min on 16 vCPUs (AMD EPYC).", "r²SCAN DFPT permittivity and Born charges with their ground state (36 atoms, 24 k-points, further k-points of its own for the field's response): 4 s on one H100 GPU.", "Together these used 21 vCPU-hours and 4 s of an H100."]}}